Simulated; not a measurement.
{"compound": "Ce(C13H23)3", "formula": "C39H69Ce", "g_per_mol": 678.1, "ligands_with_charges_guessed_from_their_bond_lengths": {"C13H23": "C=C(C=C([CH2-])C(C)(C)C)C(C)(C)C, bound by 5 C"}, "crystal": "The start is a measured structure (at 130 K, Raeder et al., 2018, doi:10.1039/c8dt03123a; COD 7047472). As it's used here, it's in P-1 and is made of molecules, with 2 C39H69Ce in a primitive cell.", "method": "Plane-wave PAW DFT in VASP 6.6.1, at 520 eV, without spin–orbit coupling. rev-vdW-DF2 relaxed the crystal, with its cell and in its starting symmetry unless a mode at Γ proved clearly unstable, and the free molecule. r²SCAN-D4, r²SCAN+rVV10 and, in all but the dearest crystals, PBE0-D4 are single points on those structures. The compound is taken to stay this crystal and to evaporate whole: melting, other crystal forms, the loss of a ligand and decomposition weren't calculated, so a value doesn't show that it can be sublimed. Each molecule is in a cube that keeps it over 9 Å from its images, with a dipole correction. The crystal's k-mesh is 2×2×1 for its energies, in a primitive cell of 10.3×10.5×19.9 Å, and repeats over at least 10.5 Å for its relaxation. PBE0's exact exchange is cut off at 7 Å in both phases. No larger or smaller molecule was tried in the vapour. Its vibrations weren't calculated, so it has no vapour pressure, and the crystal's stability is untested.", "known_errors": ["In a check against measurements, rev-vdW-DF2 met our marks for enthalpies and temperatures, but missed our mark for changes between like compounds. They're mostly halides, carbonyls, cyclopentadienyls and β-diketonates, with no amide or alkoxide. Some vibrations, single points and gases' shapes were redone after its first scores.", "On 69 measured crystals the enthalpy's mean error was 13% in rev-vdW-DF2, 13% in r²SCAN-D4, 19% in r²SCAN+rVV10 and 11% in PBE0-D4, with biases of +8%, +3%, +17% and +3%. Part of that is the measurements', as two of one compound differ by 13% on average, in the 39 that have several. In rev-vdW-DF2 the change between 92 like pairs was off by 14 kJ/mol (81% of its mean size), with the right sign in 40 of the 53 changes of 10 kJ/mol or more.", "On 29, the kelvins at which a measured pressure is reached were off by 8%, 12%, 8% and 12%, in that order of methods, and the pressures by a mean 1.0, 1.6, 1.0 and 1.7 powers of ten. For the 16 metal-organics, hypothetical packings included, log10 of the calculated pressure over the measured one averaged +1.2, +1.9, +0.1 and +2.4, and 9 M(acac)3's entropies of sublimation were 12 to 20% too high, which r²SCAN+rVV10's high enthalpies offset.", "Hypothetical packings were off by 24% in 25 enthalpies and 15% in 6 temperatures, in rev-vdW-DF2. The worst temperature, ZrBr4's, was off by -44%.", "A second DFT program, our DFT code, repeated 44 early crystals' static energies on the same structures. It differed by a mean 1.5% in r²SCAN+rVV10, but was always lower in rev-vdW-DF2: by 4 to 7% for compounds with carbon, and by up to 18% for halides.", "In small crystals, 680 eV (six tested) or finer grids (five) moved the static energies by 0.6% at most. Another 3 Å on the least vacuum and the mesh's least repeat (eleven) moved them by up to 0.3%, or 2% in SbI3. A larger cell for the vibrations moved six crystals' entropies by up to 1.6%, and their lowest optical modes by up to 7%, but in 39 whose first cell had forces of over 0.04 eV/Å it moved the entropy by up to 6%, and in 17 of those a low mode by 10 to 58%. ", "For a random 30 early molecules of over 35 atoms, a longer search of the gas's shapes, from another seed, gained at most 0.6 kJ/mol (0.3% of the static energy). "], "spin": {"net_unpaired_electrons": "0", "about": "No other spin of the crystal's own molecule was calculated. The 4f shell of Ce is held in the core, and isn't counted."}, "sublimation": [{"change": "Ce(C13H23)3, crystal → Ce(C13H23)3, gas", "static_energy_kJ_per_mol": {"rev-vdW-DF2": 173.0, "r²SCAN-D4": 146.5, "r²SCAN+rVV10": 176.8, "PBE0-D4": 137.7, "range": "39.1 kJ/mol, 25% of their mean size"}, "enthalpy_at_298_K_kJ_per_mol_guessed_as_2RT_less": {"rev-vdW-DF2": 168.1, "r²SCAN-D4": 141.5, "r²SCAN+rVV10": 171.8, "PBE0-D4": 132.7, "range": "39.1 kJ/mol, 25% of their mean size"}}], "parts_of_the_first_static_energy_kJ_per_mol": {"parting_the_rigid_molecules_in_rev-vdW-DF2": 177.8, "their_relaxing_in_the_gas_in_rev-vdW-DF2": -4.7, "the_D4_term_of_r²SCAN-D4": 112.9, "the_D4_term_of_PBE0-D4": 169.4}, "in_rev-vdW-DF2": {"mean_bonds_Å": {"measured": {"Ce–C": 2.86}, "relaxed_crystal": {"Ce–C": 2.882}, "gas": {"Ce–C": 2.882}}, "crystal": {"density_g_per_cm3": 1.215, "short_contacts_between_molecules_Å": {"H···H": 2.2, "C···H": 2.82, "C···C": 3.63}, "space_group": "P-1", "hall_symbol": "-P 1", "cell_Å_and_degrees": [10.347, 10.497, 19.909, 78.206, 87.399, 61.311], "fractional_sites": "Ce 0.7569 0.6070 0.7500; C 0.6461 0.4339 0.5795; C 0.7979 0.1651 0.6344; C 0.5565 0.3200 0.6795; C 0.6500 0.2752 0.9038; C 0.8571 0.2806 0.9592; C 0.9042 0.0667 0.9054; C 0.4134 0.8940 0.5704; C 0.2070 0.0158 0.6464; C 0.4080 0.0828 0.6305; C 0.3365 0.9490 0.9027; C 0.6014 0.8069 0.9490; C 0.5160 0.0319 0.8550; C 0.1521 0.5023 0.6026; C 0.0815 0.7701 0.5690; C 0.9182 0.6793 0.5314; C 0.1828 0.6951 0.8424; C 0.2490 0.4416 0.8278; C 0.0713 0.5516 0.9148; C 0.6950 0.3213 0.6486; C 0.8131 0.2368 0.8983; C 0.3746 0.9527 0.6377; C 0.4986 0.8935 0.8834; C 0.0199 0.6605 0.5909; C 0.1213 0.5869 0.8424; C 0.8899 0.3886 0.6677; C 0.9717 0.3272 0.8276; C 0.4669 0.6891 0.7003; C 0.5633 0.6467 0.8573; C 0.7892 0.8135 0.6461; C 0.8594 0.7758 0.8054; C 0.7603 0.3309 0.7691; C 0.4901 0.8664 0.7598; C 0.0169 0.6279 0.7211; C 0.7868 0.3502 0.6973; C 0.8507 0.3039 0.8281; C 0.4501 0.8272 0.7023; C 0.5210 0.7946 0.8310; C 0.9354 0.7034 0.6561; C 0.9907 0.6679 0.7871; H 0.5831 0.4068 0.5470; H 0.7404 0.4310 0.5508; H 0.5758 0.5483 0.5866; H 0.8378 0.0803 0.6826; H 0.8948 0.1615 0.6078; H 0.7382 0.1344 0.6019; H 0.4810 0.4245 0.6955; H 0.5840 0.2273 0.7240; H 0.4963 0.3049 0.6403; H 0.6115 0.2386 0.8649; H 0.5756 0.3944 0.9003; H 0.6383 0.2161 0.9542; H 0.8207 0.2376 0.0072; H 0.8059 0.4021 0.9524; H 0.9774 0.2341 0.9664; H 0.8749 0.0320 0.8623; H 0.8822 0.0094 0.9539; H 0.0233 0.0304 0.9055; H 0.3677 0.8206 0.5657; H 0.5340 0.8326 0.5665; H 0.3669 0.9879 0.5259; H 0.1440 0.1060 0.6021; H 0.1755 0.0620 0.6932; H 0.1741 0.9294 0.6503; H 0.3529 0.1629 0.5822; H 0.5266 0.0474 0.6288; H 0.3644 0.1440 0.6723; H 0.3172 0.8548 0.9246; H 0.2599 0.0152 0.8571; H 0.3101 0.0197 0.9410; H 0.7182 0.7515 0.9369; H 0.5767 0.7218 0.9794; H 0.5872 0.8840 0.9824; H 0.4984 0.0926 0.8966; H 0.4333 0.1097 0.8130; H 0.6265 0.0042 0.8369; H 0.2026 0.4816 0.5533; H 0.1205 0.4160 0.6223; H 0.2389 0.4876 0.6381; H 0.1570 0.7574 0.6102; H 0.9919 0.8861 0.5582; H 0.1434 0.7482 0.5223; H 0.9843 0.6383 0.4881; H 0.8375 0.7965 0.5119; H 0.8570 0.6174 0.5470; H 0.2793 0.6435 0.8795; H 0.0987 0.7986 0.8566; H 0.2190 0.7241 0.7913; H 0.3323 0.3897 0.8713; H 0.3049 0.4609 0.7815; H 0.2133 0.3608 0.8221; H 0.0142 0.4858 0.9158; H 0.9969 0.6525 0.9337; H 0.1683 0.4876 0.9516; H 0.9818 0.3798 0.6965; H 0.9024 0.4001 0.6125; H 0.0286 0.3393 0.7813; H 0.0352 0.3016 0.8752; H 0.4300 0.6710 0.6545; H 0.4851 0.6041 0.7462; H 0.5475 0.5769 0.8285; H 0.5854 0.6013 0.9123; H 0.7363 0.8637 0.5945; H 0.7304 0.8780 0.6845; H 0.8508 0.7990 0.8568; H 0.7715 0.8616 0.7683; H 0.6658 0.3134 0.7809; H 0.4742 0.9788 0.7495; H 0.1256 0.5356 0.7181"}, "gas": {"Ce(C13H23)3": {"search": "The learned potential OrbMol-v2 relaxed 40 shaken starts, with any groups turned, and no other isomer tried. DFT relaxed the shape that it has in the crystal's start, and the potential's lowest. They ended within 0.3 kJ/mol.", "ligand_atoms_at_bonding_distance": "Ce has 15 C", "dipole_D": 0.04, "structure_Å": "Ce 0.000 0.000 0.000; C 3.650 2.688 -0.719; C 2.573 3.996 -2.567; C 1.886 4.375 -0.206; C -2.551 3.988 -0.580; C -3.888 2.029 -1.354; C -2.760 3.530 -3.016; C 3.580 0.032 2.873; C 2.231 0.744 4.863; C 2.052 -1.583 4.003; C -3.102 0.278 4.413; C -3.958 -0.626 2.237; C -2.385 -1.971 3.630; C 2.717 -2.211 -3.236; C 3.196 -4.042 -1.622; C 4.077 -1.732 -1.201; C -2.137 -4.508 -2.072; C -1.720 -2.599 -3.610; C -3.461 -2.391 -1.836; C 2.321 3.294 -1.212; C -2.620 2.862 -1.628; C 2.215 -0.113 3.575; C -2.725 -0.545 3.159; C 2.875 -2.533 -1.739; C -2.066 -2.965 -2.155; C 1.689 1.021 -2.051; C -1.475 0.745 -2.317; C 1.301 1.582 1.976; C -1.864 1.306 1.710; C 1.757 -2.189 0.474; C -1.407 -2.465 0.208; C -0.120 2.543 -1.218; C -0.216 -0.233 2.804; C 0.335 -2.309 -1.586; C 1.246 2.210 -1.500; C -1.341 1.984 -1.718; C 1.044 0.445 2.720; C -1.542 0.219 2.502; C 1.590 -2.315 -0.893; C -0.997 -2.541 -1.110; H 4.349 3.498 -0.458; H 4.142 2.077 -1.489; H 3.501 2.058 0.171; H 1.643 4.442 -2.954; H 2.948 3.284 -3.316; H 3.316 4.801 -2.444; H 1.603 3.959 0.771; H 1.047 4.980 -0.583; H 2.728 5.066 -0.043; H -1.778 4.733 -0.821; H -2.367 3.612 0.436; H -3.515 4.521 -0.569; H -4.750 2.703 -1.225; H -3.782 1.422 -0.443; H -4.132 1.354 -2.186; H -1.869 4.135 -3.250; H -3.641 4.193 -3.030; H -2.877 2.775 -3.807; H 3.872 1.084 2.742; H 3.575 -0.445 1.881; H 4.362 -0.444 3.485; H 2.408 1.804 4.628; H 3.029 0.397 5.540; H 1.269 0.668 5.394; H 2.948 -1.890 4.567; H 1.947 -2.265 3.149; H 1.191 -1.728 4.673; H -3.417 1.295 4.137; H -2.243 0.361 5.098; H -3.929 -0.211 4.954; H -3.707 -1.081 1.268; H -4.402 0.361 2.044; H -4.737 -1.239 2.718; H -3.295 -2.435 4.041; H -1.635 -1.975 4.435; H -2.023 -2.612 2.814; H 3.688 -2.358 -3.735; H 2.405 -1.173 -3.417; H 2.000 -2.882 -3.733; H 2.356 -4.649 -1.996; H 3.382 -4.324 -0.575; H 4.092 -4.286 -2.217; H 4.937 -1.862 -1.877; H 4.397 -2.076 -0.207; H 3.848 -0.659 -1.132; H -1.156 -4.956 -2.292; H -2.866 -4.894 -2.803; H -2.443 -4.834 -1.066; H -2.554 -2.904 -4.261; H -0.826 -3.129 -3.971; H -1.565 -1.520 -3.752; H -3.435 -1.295 -1.745; H -3.877 -2.799 -0.904; H -4.162 -2.657 -2.643; H 1.038 0.323 -2.574; H 2.748 0.864 -2.240; H -0.636 0.177 -2.715; H -2.445 0.410 -2.678; H 2.290 2.033 1.985; H 0.519 2.236 1.592; H -1.154 2.090 1.451; H -2.903 1.580 1.547; H 2.752 -2.217 0.912; H 0.953 -2.339 1.193; H -2.441 -2.671 0.474; H -0.720 -2.486 1.052; H -0.246 3.483 -0.691; H -0.181 -1.165 3.358; H 0.427 -2.318 -2.667"}}}, "run_times": ["r²SCAN single point on a molecule, to choose its spin, in VASP (109 atoms): 80 s on 32 vCPUs (Intel Xeon).", "rev-vdW-DF2 relaxation of a crystal and its cell in VASP (218 atoms): 2,785 s on 32 vCPUs (Intel Xeon).", "single points on a crystal, up to r²SCAN+rVV10, in VASP (218 atoms): 794 s on 32 vCPUs (Intel Xeon).", "single points on a crystal, up to PBE0, in VASP (218 atoms): 3,253 s on 32 vCPUs (AMD EPYC).", "rev-vdW-DF2 single point on a molecule in its crystal's shape, in VASP (109 atoms): 310 s on 32 vCPUs (Intel Xeon).", "a search of a molecule's shapes, with the learned potential OrbMol-v2 (109 atoms): 827 s on 8 vCPUs (Intel Xeon).", "rev-vdW-DF2 relaxation of a molecule in VASP, 2 runs (109 atoms): 1,307 to 2,535 s each on 32 vCPUs (Intel Xeon).", "single points on a molecule, up to r²SCAN+rVV10, in VASP (109 atoms): 762 s on 32 vCPUs (AMD EPYC).", "single points on a molecule, up to PBE0, in VASP (109 atoms): 524 s on 32 vCPUs (AMD EPYC)."]}